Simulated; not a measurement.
{"formula": "TiSnO4", "space_group": "Cmmm", "property": "point defect", "of": {"defect": "O vacancy", "site": ["O", "4j", 0, 0.1871, 0.5]}, "method": {"name": "r²SCAN supercell at one k-point, searched from several starting structures in PBEsol, corrected for its size, and set against HSE06's band edges", "program": "VASP 6.6.1, with our DFT code for the band edges and the permittivity, and pydefect 0.10.1 for the correction", "known_error": "Seven anion vacancies' levels were 0.6 eV from measured ones on average; formation energies were 0.5 eV off for Schottky and Frenkel pairs, nearly all in halides, and a like calculation of neutral oxygen vacancies was 0.8 eV off."}, "notes": ["In such a compound of Ti, HSE06's gap may be too wide as well as too narrow, and the levels' depths err with it. The edges' error also passes into the formation energies of charged states, and of those with a shallow or localised carrier.", "The remaining notes are on the crystal's structure and ground state.", "The gap in r²SCAN is typically 20 to 30% too narrow, by our tests."], "caution": "Some of these results are doubtful; see the notes after them.", "values": {"host_band_gap_eV": 3.4, "stable_charges": [2, 0], "further_charges_may_be_stable": true, "transition_levels": [{"charges": "+2/0", "above_valence_band_eV": 2.69, "below_conduction_band_eV": 0.71}], "formation_energy_with_fermi_level_at_valence_band_top_eV": {"+2": -4.0, "0": 1.39}, "formation_energy_with_fermi_level_in_mid_gap_eV": -0.6, "growth_for_these_energies": {"favours_the_defect": "most", "chemical_potentials_from_elements_at_0_K_eV": {"O": -2.8}, "in_equilibrium_with": ["the phases into which the crystal would decompose, in its place", "elemental Sn", "solid TiO₂ from the Materials Project"]}, "opposite_growth": {"chemical_potentials_from_elements_at_0_K_eV": {"O": -1.1}, "in_equilibrium_with": ["the phases into which the crystal would decompose, in its place", "O₂ gas at 1000 K and 1 bar"], "adds_to_formation_energy_eV": 1.7}}, "structure": {"cell": {"a": 6.619, "b": 6.643, "c": 3.071}, "sites": [["Ti", "2a", 0, 0, 0], ["Sn", "2c", 0.5, 0, 0.5], ["O", "4g", 0.2969, 0, 0], ["O", "4j", 0, 0.1871, 0.5]], "relaxed_in": "r²SCAN", "starting_structure": "a calculated one from the Materials Project"}, "ground_state": {"method": "r²SCAN", "program": "our DFT code", "energy_above_hull_meV_per_atom": 25, "magnetic_order": "none"}, "notes_on_the_results": {"notes": ["By its imaginary polar vibration the perfect crystal would distort at 0 K, and these numbers are for the undistorted form.", "Charges from +2 to 0 were calculated, in a supercell of 78 atoms whose images lie 9.9 Å apart. There, at one mean-value k-point, away from Γ, VASP relaxed seven defect structures with PBEsol, and then, with r²SCAN, the best at each charge that the defect held. A relaxation stops, often at its first step in the second functional, once it is predicted to gain under 4 meV more in the first or 8 meV in the second, and that gain is counted. One that runs out of steps may have up to 50 meV left. The size correction (after Kumagai and Oba) uses a static permittivity taken as 19 to over 200 by axis. In our DFT code's perturbation theory with r²SCAN a polar vibration is imaginary, at 105i cm⁻¹, so the crystal has no static permittivity of its own, and that vibration is taken as real and very soft. Of two sites it is on the one that is lowest at a charge of +2, by 1.07 eV in PBEsol. Its other charges were started only there, and on another site its levels may differ.", "Aligned by the mean electrostatic potential, HSE06's valence-band top lies 0.76 eV below r²SCAN's, and its conduction-band bottom 0.45 eV above r²SCAN's, whose gap is 2.19 eV with the supercell's settings. These values leave out spin–orbit coupling, which hardly changes the ground state's gap. Unless it is said below, a deep level stays put while those edges move, so its depth changes by that edge's shift.", "The level (+2/0) takes more than one electron at once (negative U), and there the charge +1 lies 0.37 eV higher with its electron self-trapped (and its self-interaction taken out).", "At a charge of +2, its 2 nearest Ti (at first 1.98 Å away) move about 0.3 Å outwards, and its nearest Sn (at first 2.08 Å away) moves about 0.25 Å outwards. At a charge of 0, its 2 nearest Ti (at first 1.98 Å away) move about 0.25 Å outwards, and its nearest Sn (at first 2.08 Å away) moves about 0.8 Å inwards.", "These energies put the crystal 25 meV per atom above its competing phases of other formulas, which is within the functional's error, so it is taken as level with them, which narrows the chemical potentials' range or fixes them.", "The following capture's numbers are only for information, and aren't settled, since one of its two states is never stable. At a charge of +1 the defect can capture a hole from the valence-band top, which frees 3.06 eV. The atoms then move, by 1.7 amu^½ Å in mass-weighted distance, and give 0.78 eV to phonons, so the emission peaks at 2.29 eV. Of that relaxation, 0.33 eV is the correction for the cell's size, mostly for the ions' polarisation beyond it. The motion and its forces are only those within the cell. By the forces that set off that motion, the phonons' mean energy is 75 meV, and so the Huang–Rhys factor is 10. That makes the band 0.57 eV wide at half its height in the cold, and 0.60 eV at 300 K. The two states' parabolas cross 1.7 eV up, which is the classical barrier to capture without light. Any error in HSE06's gap passes into these energies. This capture is at the level (+2/+1), 3.06 eV above the valence-band top and 0.34 eV below the conduction-band bottom. That isn't among the levels above, since the state at a charge of +1 misses being stable by 0.37 eV where it comes nearest. In that state the electron traps itself. 69% of its orbital is on one Ti, with 17% in all on two more Ti nearby. The first Ti's 6 bonds to O, of 1.89 to 2.08 Å, lengthen by between 0.00 and 0.14 Å. Farther out, two Ti at 2.99 to 5.60 Å move most, by 0.12 to 0.15 Å.", "No run was made at a negative charge, since the search stops where PBEsol shows no level of the defect's own for more electrons, so such a state isn't ruled out.", "With the Fermi level at the valence-band top, the formation energy is −0.94 eV at a charge of +1. By these runs that charge is never stable.", "O₂ is taken as no richer than at 1000 K and 1 bar, and all else is at 0 K. With the Fermi level less than 2.00 eV above the valence-band top its energy is below zero, so it would form until it had pushed the Fermi level back."]}, "run_times": {"this_property": ["Our DFT code, r²SCAN single point (6 atoms, 128 k-points): 4 s on 4 vCPUs (Intel Xeon 6975P-C).", "Our DFT code, HSE06 single point (6 atoms, 128 k-points): 7 s on 16 vCPUs (Intel Xeon).", "Our DFT code, r²SCAN single point with band energies (6 atoms, 250 k-points, bands at 4 k-points): 3 s on 4 vCPUs (AMD EPYC 9R45).", "Our DFT code, r²SCAN DFPT Γ-point phonons, permittivity and Born charges with their ground state (6 atoms, 192 k-points, further k-points of its own for the field's response): 20 s on 4 vCPUs (Intel Xeon 6975P-C).", "pydefect, finite-size charge corrections, 10 runs: 3 to 6 s each on 4 vCPUs, summing to 39 s.", "Its runs, timed or not, include those on the perfect crystal, and any on an element, but not those behind its hull of competing phases."]}}